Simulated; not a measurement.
{"formula": "Na2Li3TlI6", "space_group": "C2/m", "property": "Bader charges", "method": {"name": "r²SCAN+rVV10, with Bader's analysis of the density", "program": "our DFT code", "known_error": "In our tests on over 100 crystals, our DFT code's and VASP's mean charges of an element differed by 0.01 e in the median, and by about 0.3 e at most, in perchlorates, where our DFT code's match a calculation with all the electrons."}, "notes": ["Sites are numbered by element in the order of the structure's list, and are given only where an element's atoms differ by 0.05 e or more.", "A Bader charge is not an oxidation state: in a salt it's usually smaller, and in an alloy it also counts how the atoms share the space.", "Our own script averages the atoms' charges, and gives any maximum of the density on a bond between two like atoms of a non-metal or metalloid to those atoms.", "The values leave out spin–orbit coupling.", "The remaining notes are on the crystal's structure and ground state.", "Without spin–orbit coupling, the gap in r²SCAN+rVV10 of a halide of Tl or Pb is typically about 10% too narrow.", "With spin–orbit coupling a gap in r²SCAN+rVV10 is usually too narrow, so it needn't be nearer the real one than the gap without."], "structure": {"cell": {"a": 19.545, "b": 4.396, "c": 9.051, "beta": 104.81}, "sites": [["Na", "4i", 0.3333, 0, 0.1673], ["Li", "2a", 0, 0, 0], ["Li", "4i", 0.3326, 0, 0.6755], ["Tl", "2c", 0, 0, 0.5], ["I", "4i", 0.164, 0, 0.0896], ["I", "4i", 0.1772, 0, 0.5784], ["I", "4i", 0.4943, 0, 0.7789]], "relaxed_in": "r²SCAN+rVV10", "starting_structure": "a calculated one from the Alexandria database"}, "values": {"mean_charges_e": {"Na": 0.87, "Li": 0.91, "Tl": 0.55, "I": -0.84}, "charges_of_unlike_sites_e": {"I1": -0.89, "I2": -0.84, "I3": -0.79}, "mean_basin_volumes_Å3": {"Na": 10.4, "Li": 4.4, "Tl": 30.8, "I": 51.9}}, "ground_state": {"method": "r²SCAN+rVV10", "program": "our DFT code", "energy_above_hull_meV_per_atom": 26, "magnetic_order": "none"}, "run_times": {"this_property": ["Our DFT code, r²SCAN+rVV10 single point with Bader charges (12 atoms, 108 k-points): 7 s on 16 vCPUs (AMD EPYC)."]}}